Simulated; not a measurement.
{"formula": "CaCo2O4", "space_group": "I4_1/a", "property": "relaxed structure and formation energy", "method": {"name": "r²SCAN+U (U = 2.3 eV on Co)", "program": "dft", "known_error": "On oxides and halides with a U in our tests, it missed measured formation enthalpies by 0.03 eV per atom and volumes by 1% on average. Its competing phases and elements may have used any of our builds. Put on one zero, their energies agreed within 0.13 meV per atom in nine of ten, but about one magnetic run in fifty ended in another state."}, "notes": ["A learned potential took the relaxation's first steps, and DFT finished it. No distortion of lower symmetry was looked for, except any that an order of spins or orbitals brings, so the crystal may be unstable against one.", "The hull is built from a list of measured and predicted phases of these elements, in the same method. Most of those were relaxed by a learned potential and then loosely by DFT, which in a few left the potential's cell as it was.", "The energies of the metals with a U, and of O₂, F₂ and Cl₂, each have a shift that is fitted to measured formation enthalpies.", "The formation energy is relative to fcc Ca, Co's fitted energy and O₂'s fitted energy.", "In our tests on oxides, the gap in r²SCAN with a U missed measured ones by 0.5 eV on average, and was about as often too wide as too narrow.", "r²SCAN+U can choose the wrong magnetic order, or give one to a crystal that really has none."], "caution": "Some of these results are doubtful; see the notes after them.", "structure": {"origin_choice": 2, "cell": {"a": 5.696, "c": 9.538}, "sites": [["Ca", "4a", 0, 0.25, 0.125], ["Co", "8d", 0, 0, 0.5], ["O", "16f", 0.1335, 0.0246, 0.3217]], "relaxed_in": "r²SCAN+U (U = 2.3 eV on Co)", "before_relaxation": {"source": "a calculated one from the Materials Project", "space_group": "I4_1/a", "origin_choice": 2, "cell": {"a": 5.778, "c": 9.611}, "sites": [["Ca", "4a", 0, 0.25, 0.125], ["Co", "8d", 0, 0, 0.5], ["O", "16f", 0.1378, 0.0247, 0.3229]]}}, "values": {"formation_energy_eV_per_atom": -1.776, "energy_above_hull_meV_per_atom": 103, "band_gap_eV": 1.74, "gap_is_direct": false, "least_direct_gap_eV": 1.77, "density_g_per_cm3": 4.76, "volume_Å3_per_atom": 11.05, "magnetic_order": "antiferromagnetic", "kind_of_order_is_decided_in_this_method": true, "net_moment_μB_per_formula_unit": 0.0, "dimensions_of_bonding": 3, "is_polar": false, "nearest_neighbours_Å": {"Co–O": 1.83, "Ca–O": 2.4}, "neighbours": {"Ca": "8 O (4 at 2.40 and 4 at 2.50 Å) [distorted CaO₈ triangular dodecahedron]", "Co": "4 O (2 at 1.83 and 2 at 1.87 Å) [CoO₄ square]", "O": "2 Co at 1.83 and 1.87 Å (115° apart) and 2 Ca at 2.40 and 2.50 Å"}, "shortest_distances_of_other_pairs_Å": {"Co–Co": 2.85, "Ca–Co": 3.4, "Ca–Ca": 3.71}, "lowest_mixture_of_other_formulas": [{"formula": "Ca2Co5O10", "space_group": "P-1", "share_of_atoms": 0.607, "formation_energy_eV_per_atom": -1.722, "structure_is_by_analogy": true}, {"formula": "Co3O4", "space_group": "Fd-3m", "share_of_atoms": 0.25, "formation_energy_eV_per_atom": -1.309, "structure_is_from": "the Materials Project"}, {"formula": "CaO", "space_group": "Fm-3m", "share_of_atoms": 0.143, "formation_energy_eV_per_atom": -3.293, "structure_is_from": "the Materials Project"}], "energy_above_that_mixture_meV_per_atom": 67}, "notes_on_the_results": {"notes": ["Through its 8 O, Ca shares edges with 4 Ca and 4 Co, and corners with 8 Co. Through its 4 O, Co shares edges with 2 Ca, and corners with 4 Ca and 4 Co (Co–O–Co 115°).", "The crystal lies 103 meV per atom above another structure of this formula, one from the Materials Project in space group Pmmn. That structure has a formation energy of −1.879 eV per atom and 10.7 Å³ per atom, and is listed with 28 atoms in its primitive cell. On its own mesh of k-points, that structure's gap is 2.8 eV in r²SCAN+U.", "Another structure of this formula, one from the Materials Project in space group Pnma, lies 64 meV per atom below the crystal.", "Occupations of the d shells' natural orbitals, out of 1 for each spin, with U = 2.3 eV on Co: Co, majority 1.00 × 2, 0.99, 0.97, 0.59 and minority 0.98, 0.96, 0.40, 0.15, 0.09.", "The electrons with a U may settle in several states, and this is the lowest that a search found in this cell.", "The band gap is indirect, from a point near k = (0.46, 0.11, 0.03) to Γ. The least direct gap lies at Γ. Here k is in the reciprocal axes of the conventional cell."]}, "run_times": {"relaxation_and_ground_state": ["r²SCAN+U single point, 24 runs: from 5 s (14 atoms, 36 k-points, light settings) to 72 s (28 atoms, 64 k-points, spin-polarised, light settings) on 4 vCPUs, summing to 9.9 min.", "r²SCAN+U search for the lowest filling of the orbitals, 3 runs (14 atoms, 16 k-points, spin-polarised, light settings): 14 s to 3.0 min each on 4 vCPUs, summing to 5.8 min.", "r²SCAN+U relaxation, 2 runs (14 atoms, spin-polarised): 25 s (4×4×4 k-mesh, 6 steps) and 97 s (245 k-points, 5 steps) on 4 vCPUs (Intel Xeon 6975P-C).", "r²SCAN+U single point with band energies (14 atoms, 245 k-points, bands at 121 k-points, spin-polarised): 4 s on one H100 GPU.", "r²SCAN+U single point with band energies, 2 runs (14 atoms, 245 k-points, spin-polarised): 25 s (bands at 30 k-points) and 71 s (bands at 55 k-points) on 4 vCPUs.", "Together these used 77 vCPU-minutes and 4 s of an H100."]}}